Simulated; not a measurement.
{"formula": "AgGa3As2Se2", "space_group": "P-4m2", "property": "point defect", "of": {"defect": "N on Se's site"}, "method": {"name": "HSE06 supercell at one k-point, with the atoms held where r²SCAN left them after a search in PBEsol, and corrected for its size", "program": "VASP 6.6.1, with our DFT code for the band gap and the permittivities, and pydefect 0.10.1 for the correction", "known_error": "Only two deep acceptors' levels were checked, which were 0.06 and 0.13 eV deeper than measured."}, "notes": ["Only the nearest neighbours are listed, so longer bonds may be left out.", "The remaining notes are on the crystal's structure and ground state.", "r²SCAN puts Cu's and Ag's filled d levels too high, so such a compound's gap is typically 0.6 to 1.1 eV too narrow, and can close."], "caution": "Some of these results are doubtful; see the notes after them.", "structure": {"cell": {"a": 3.992, "c": 11.979}, "sites": [["Ag", "1a", 0, 0, 0], ["Ga", "1d", 0, 0, 0.5], ["Ga", "2f", 0.5, 0.5, 0.2637], ["As", "2g", 0, 0.5, 0.3815], ["Se", "2g", 0, 0.5, 0.855]], "relaxed_in": "r²SCAN", "starting_structure": "a calculated one, made by putting other elements into a structure from the Materials Project or the Crystallography Open Database and relaxing it with the learned potential PET-OMat"}, "values": {"host_band_gap_eV": 0.94, "stable_charges": [0, -1], "transition_levels": [{"charges": "0/-1", "above_valence_band_eV": null, "below_conduction_band_eV": null}]}, "ground_state": {"method": "r²SCAN", "program": "our DFT code", "energy_above_hull_meV_per_atom": 16, "magnetic_order": "none"}, "notes_on_the_results": {"notes": ["Charges from +1 to −1 were calculated, in a supercell of 64 atoms whose images lie 11.3 Å apart. There, at one mean-value k-point, away from Γ, VASP relaxed seven defect structures with PBEsol, and then, with r²SCAN, the best at each charge that the defect held. A relaxation stops, often at its first step in the second functional, once it is predicted to gain under 4 meV more in the first or 8 meV in the second, and that gain is counted. One that runs out of steps may have up to 50 meV left. The size correction (after Kumagai and Oba) uses a static permittivity of 10.4 to 11.9 by axis, from our DFT code's perturbation theory with r²SCAN. That functional gives this crystal a direct gap of only 0.45 eV, so the permittivity is a rough one, from a coarse k-mesh that avoids the points of high symmetry.", "VASP then ran HSE06 on three of the defect's structures and on the perfect cell, with the atoms held. Those are the states that were stable in r²SCAN or might become so, and the hybrid hasn't tested any other charge. The valence-band top is the perfect cell's highest level, moved by r²SCAN's step from its k-point to the true top, and the gap of 0.9 eV is HSE06's by our DFT code.", "A carrier that is widely spread in r²SCAN isn't shown to be localised in the hybrid. In so small a cell its exchange with itself and the size correction then make its level too deep, so that isn't settled. In our tests such acceptors came out 0.15 to 0.35 eV deeper than measured.", "As the Fermi level rises through the gap, the defect's charge goes from 0 to −1. (0/−1) isn't settled, and came out 0.30 eV above the valence-band top and 0.64 eV below the conduction-band bottom. No positive state was found to be stable in the gap (though the crossing (+1/0) lies only 0.20 eV inside the valence band).", "Counting from the valence-band top, the study from r²SCAN's energies, in the same gap, has (0/−1) at 0.17 eV.", "At a charge of −1, it has 2 Ga at 1.90 Å and 2 Ag at 2.26 Å, where Se had 2 Ga at 2.45 Å and 2 Ag at 2.65 Å, and lies 0.3 Å off the site. At a charge of 0, with one unpaired electron and 36% of the atoms' spin on one N, it has 2 Ga at 1.93 Å and 2 Ag at 2.24 Å, where Se had 2 Ga at 2.45 Å and 2 Ag at 2.65 Å, and lies 0.3 Å off the site."]}, "run_times": {"this_property": ["Our DFT code, r²SCAN single point (8 atoms, 50 k-points): 8 s on 4 vCPUs (AMD EPYC).", "Our DFT code, HSE06 single point with band energies (8 atoms, 147 k-points, bands at 1 k-point): 65 s on 16 vCPUs (AMD EPYC).", "Our DFT code, HSE06 single point (8 atoms, 147 k-points): 44 s on 16 vCPUs (AMD EPYC).", "Our DFT code, r²SCAN single point with band energies (8 atoms, 150 k-points, bands at 4 k-points): 10 s on 4 vCPUs (AMD EPYC).", "Our DFT code, r²SCAN DFPT permittivity and Born charges with their ground state (8 atoms, 50 k-points): 4.7 min on 4 vCPUs (AMD EPYC).", "Our DFT code, r²SCAN DFPT Γ-point phonons with their ground state (8 atoms, 50 k-points): 18 min on 4 vCPUs (AMD EPYC).", "pydefect, finite-size charge corrections, 9 runs: 2 to 3 s each on 4 vCPUs, summing to 23 s.", "Its runs, timed or not, include those on the perfect crystal, and the semilocal search for the defect's structures."]}}